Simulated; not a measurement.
{"series": "Hf0.5Zr0.5O2 with 2 X on cation sites and 2 anion vacancies, in a cell of 32 formula units, as a (001) film at -2% strain", "what_changes": "the element X", "about": "These values are gathered from the members' own records, and the series may have further members that aren't given here. A pair of members is compared in the methods that have both. The methods disagree on it if two put it in opposite orders, each by more than any stated margin, and it's otherwise too close to tell if one is within that margin. Signs are counted likewise. A percentage is null where the mean size is within the margin. Agreement between methods doesn't show that they're right.", "quantities": [{"quantity": "the monoclinic (P2₁/c) phase's energy over that of the polar phase in the film's named orientation, in meV per formula unit", "methods_and_checks": ["DFT, from structures that the learned potential PET-MAD proposed. Each semilocal functional has its own relaxations, and any other method is a single point on those of r²SCAN+rVV10. A film is a bulk cell, strained from its own composition's stress-free polar phase. This phase takes its lowest orientation on that plane in r²SCAN+rVV10, while the polar one that it's set against isn't turned. The other methods mostly keep that orientation, which needn't be their lowest. The nearest checks against measurements follow, for r²SCAN+rVV10. The tetragonal phase's energy over the monoclinic's at 0 K, against the heats of that change in hot HfO2 and ZrO2: 28% too high on 2 values (mark 30%); the change is 98% off. This missed our marks. Whether the dopants with which one lab found a high remanent polarisation (Y, La, Sr, Ba, Nd, Sm and Er) favour polar over monoclinic HfO2, at 6.25%, more than those with a low one (Al, Ga, In, Mg, Co and Ni): 42 of 42 pairs go the right way. This met our marks. The order within either group wasn't tested. Which way HfO2's phases move with more Y, Sr, Ba, Mg or Ce, against experiment: 5 of 6 go the right way. This met our marks. The wrong one is Mg's."], "members": [{"member": "Sr", "r²SCAN": -19.2, "PBEsol": -19.2, "LDA": -6.9, "HSE06": -25.8}, {"member": "Mg", "r²SCAN": -44.1, "PBEsol": -42.9, "LDA": -29.3, "HSE06": -52.3}, {"member": "Ca", "r²SCAN": -25.9, "PBEsol": -26.0, "LDA": -12.7, "HSE06": -33.0}, {"member": "Ba", "LDA": -8.8, "HSE06": -25.7}]}, {"quantity": "the tetragonal (P4₂/nmc) phase's energy over that of the polar phase in the film's named orientation, in meV per formula unit", "methods_and_checks": ["DFT, from structures that the learned potential PET-MAD proposed. Each semilocal functional has its own relaxations, and any other method is a single point on those of r²SCAN+rVV10. A film is a bulk cell, strained from its own composition's stress-free polar phase. This phase takes its lowest orientation on that plane in r²SCAN+rVV10, while the polar one that it's set against isn't turned. The other methods mostly keep that orientation, which needn't be their lowest. The nearest checks against measurements follow, for r²SCAN+rVV10. The tetragonal phase's energy over the monoclinic's at 0 K, against the heats of that change in hot HfO2 and ZrO2: 28% too high on 2 values (mark 30%); the change is 98% off. This missed our marks. Whether the dopants with which one lab found a high remanent polarisation (Y, La, Sr, Ba, Nd, Sm and Er) favour polar over monoclinic HfO2, at 6.25%, more than those with a low one (Al, Ga, In, Mg, Co and Ni): 42 of 42 pairs go the right way. This met our marks. The order within either group wasn't tested. Which way HfO2's phases move with more Y, Sr, Ba, Mg or Ce, against experiment: 5 of 6 go the right way. This met our marks. The wrong one is Mg's."], "members": [{"member": "Sr", "note": "Its own record lists a doubt. The cell that is listed as tetragonal is so only on average. It has distorted with the cell's own period, and only 36% of the Hf and Zr that could have eight bonds keep them. An undistorted tetragonal phase would lie higher.", "r²SCAN": -17.9, "PBEsol": -22.7, "LDA": -32.4, "HSE06": -24.6}, {"member": "Mg", "r²SCAN": -3.8, "PBEsol": -9.8, "LDA": -22.7, "HSE06": -9.7}, {"member": "Ca", "note": "Its own record lists a doubt. The cell that is listed as tetragonal is so only on average. It has distorted with the cell's own period, and only 40% of the Hf and Zr that could have eight bonds keep them. An undistorted tetragonal phase would lie higher.", "r²SCAN": -17.8, "PBEsol": -22.2, "LDA": -34.0, "HSE06": -23.0}, {"member": "Ba", "note": "Its own record lists a doubt. The cell that is listed as tetragonal is so only on average. It has distorted with the cell's own period, and only 36% of the Hf and Zr that could have eight bonds keep them. An undistorted tetragonal phase would lie higher.", "r²SCAN": 2.5, "PBEsol": -4.3, "LDA": -9.8, "HSE06": -6.0}]}, {"quantity": "the best-oriented polar phase's energy over that of the polar phase in the film's named orientation, in meV per formula unit", "methods_and_checks": ["DFT, from structures that the learned potential PET-MAD proposed. Each semilocal functional has its own relaxations, and any other method is a single point on those of r²SCAN+rVV10. A film is a bulk cell, strained from its own composition's stress-free polar phase. This phase takes its lowest orientation on that plane in r²SCAN+rVV10, while the polar one that it's set against isn't turned. The other methods mostly keep that orientation, which needn't be their lowest. The nearest checks against measurements follow, for r²SCAN+rVV10. The tetragonal phase's energy over the monoclinic's at 0 K, against the heats of that change in hot HfO2 and ZrO2: 28% too high on 2 values (mark 30%); the change is 98% off. This missed our marks. Whether the dopants with which one lab found a high remanent polarisation (Y, La, Sr, Ba, Nd, Sm and Er) favour polar over monoclinic HfO2, at 6.25%, more than those with a low one (Al, Ga, In, Mg, Co and Ni): 42 of 42 pairs go the right way. This met our marks. The order within either group wasn't tested. Which way HfO2's phases move with more Y, Sr, Ba, Mg or Ce, against experiment: 5 of 6 go the right way. This met our marks. The wrong one is Mg's."], "members": [{"member": "Sr", "r²SCAN+rVV10": -23.7, "r²SCAN": -23.1, "PBEsol": -22.9, "LDA": -24.1, "HSE06": -27.3}, {"member": "Mg", "r²SCAN+rVV10": -25.5, "r²SCAN": -25.1, "PBEsol": -24.5, "LDA": -24.9, "HSE06": -29.0}, {"member": "Ca", "r²SCAN+rVV10": -25.1, "r²SCAN": -24.1, "PBEsol": -23.7, "LDA": -25.1, "HSE06": -27.9}, {"member": "Ba", "r²SCAN+rVV10": -22.2, "r²SCAN": -21.4, "PBEsol": -21.5, "LDA": -22.6, "HSE06": -26.3}], "agreement": {"margin": 2.0, "all methods": {"on_each_member's_sign": {"agree": 4, "disagree": 0}, "on_each_pair's_order": {"agree": 1, "disagree": 0, "too_close_to_tell": 5}}, "r²SCAN against r²SCAN+rVV10": {"on_each_member's_sign": {"agree": 4, "disagree": 0}, "on_each_pair's_order": {"agree": 2, "disagree": 0, "too_close_to_tell": 4}, "mean_difference": 0.7, "mean_absolute_difference_as_percent_of_the_mean_size": 2.9, "mean_absolute_difference_in_changes_between_members_as_percent_of_their_mean_size": null}, "PBEsol against r²SCAN+rVV10": {"on_each_member's_sign": {"agree": 4, "disagree": 0}, "on_each_pair's_order": {"agree": 2, "disagree": 0, "too_close_to_tell": 4}, "mean_difference": 0.975, "mean_absolute_difference_as_percent_of_the_mean_size": 4.0, "mean_absolute_difference_in_changes_between_members_as_percent_of_their_mean_size": null}, "LDA against r²SCAN+rVV10": {"on_each_member's_sign": {"agree": 4, "disagree": 0}, "on_each_pair's_order": {"agree": 2, "disagree": 0, "too_close_to_tell": 4}, "mean_difference": -0.05, "mean_absolute_difference_as_percent_of_the_mean_size": 1.5, "mean_absolute_difference_in_changes_between_members_as_percent_of_their_mean_size": null}, "HSE06 against r²SCAN+rVV10": {"on_each_member's_sign": {"agree": 4, "disagree": 0}, "on_each_pair's_order": {"agree": 1, "disagree": 0, "too_close_to_tell": 5}, "mean_difference": -3.5, "mean_absolute_difference_as_percent_of_the_mean_size": 14.5, "mean_absolute_difference_in_changes_between_members_as_percent_of_their_mean_size": null}}}, {"quantity": "the polar phase's gap, in eV", "methods_and_checks": ["DFT, from structures that the learned potential PET-MAD proposed. Each semilocal functional has its own relaxations, and any other method is a single point on those of r²SCAN+rVV10. A film is a bulk cell, strained from its own composition's stress-free polar phase. The gap counts a defect's level. The nearest checks against measurements follow. The HSE06 gap, against a film of Hf0.5Zr0.5O2: 6% too high on 1 value (mark 10%). This met our marks."], "members": [{"member": "Sr", "r²SCAN+rVV10": 4.12, "r²SCAN": 4.16, "PBEsol": 3.63, "LDA": 3.59, "HSE06": 5.22}, {"member": "Mg", "r²SCAN+rVV10": 4.32, "r²SCAN": 4.34, "PBEsol": 3.82, "LDA": 3.85, "HSE06": 5.45}, {"member": "Ca", "r²SCAN+rVV10": 4.02, "r²SCAN": 4.09, "PBEsol": 3.6, "LDA": 3.58, "HSE06": 5.16}, {"member": "Ba", "r²SCAN+rVV10": 4.3, "r²SCAN": 4.33, "PBEsol": 3.77, "LDA": 3.75, "HSE06": 5.39}], "agreement": {"margin": 0.03, "all methods": {"on_each_member's_sign": {"agree": 4, "disagree": 0}, "on_each_pair's_order": {"agree": 4, "disagree": 0, "too_close_to_tell": 2}}, "r²SCAN against r²SCAN+rVV10": {"on_each_member's_sign": {"agree": 4, "disagree": 0}, "on_each_pair's_order": {"agree": 5, "disagree": 0, "too_close_to_tell": 1}, "mean_difference": 0.04, "mean_absolute_difference_as_percent_of_the_mean_size": 1.0, "mean_absolute_difference_in_changes_between_members_as_percent_of_their_mean_size": 14.8}, "PBEsol against r²SCAN+rVV10": {"on_each_member's_sign": {"agree": 4, "disagree": 0}, "on_each_pair's_order": {"agree": 4, "disagree": 0, "too_close_to_tell": 2}, "mean_difference": -0.485, "mean_absolute_difference_as_percent_of_the_mean_size": 11.6, "mean_absolute_difference_in_changes_between_members_as_percent_of_their_mean_size": 31.5}, "LDA against r²SCAN+rVV10": {"on_each_member's_sign": {"agree": 4, "disagree": 0}, "on_each_pair's_order": {"agree": 4, "disagree": 0, "too_close_to_tell": 2}, "mean_difference": -0.497, "mean_absolute_difference_as_percent_of_the_mean_size": 11.9, "mean_absolute_difference_in_changes_between_members_as_percent_of_their_mean_size": 36.1}, "HSE06 against r²SCAN+rVV10": {"on_each_member's_sign": {"agree": 4, "disagree": 0}, "on_each_pair's_order": {"agree": 5, "disagree": 0, "too_close_to_tell": 1}, "mean_difference": 1.11, "mean_absolute_difference_as_percent_of_the_mean_size": 26.6, "mean_absolute_difference_in_changes_between_members_as_percent_of_their_mean_size": 16.7}}}, {"quantity": "the barrier to uniform reversal across the cation planes, in meV per formula unit", "methods_and_checks": ["DFT, from structures that the learned potential PET-MAD proposed. Each semilocal functional has its own relaxations, and any other method is a single point on those of r²SCAN+rVV10. A film is a bulk cell, strained from its own composition's stress-free polar phase. A barrier is its top over the starting state, so it leaves out the larger climb from any lower structure on the way. Barriers have no measured values. The nearest checks against measurements follow, for r²SCAN+rVV10. The steepest slope of a uniform reversal's energy against its polarisation, on the route where it's least, against the coercive fields along c of (111) HfO2 films with Ce, Y or Zr: 7.7 times as large on 5 values (mark 50%). This missed our marks. Films switch by nuclei and moving walls."], "members": [{"member": "Sr", "r²SCAN+rVV10": 118.1, "r²SCAN": 128.0, "PBEsol": 115.9, "LDA": 113.4, "HSE06": 137.7}, {"member": "Mg", "r²SCAN+rVV10": 143.9, "r²SCAN": 149.3, "PBEsol": 138.8, "LDA": 140.4, "HSE06": 158.7}, {"member": "Ca", "r²SCAN+rVV10": 124.1, "r²SCAN": 134.3, "PBEsol": 122.6, "LDA": 121.8, "HSE06": 146.4}, {"member": "Ba", "r²SCAN+rVV10": 114.3, "r²SCAN": 119.6, "PBEsol": 114.6, "LDA": 118.2, "HSE06": 128.7}], "agreement": {"margin": 2.0, "all methods": {"on_each_member's_sign": {"agree": 4, "disagree": 0}, "on_each_pair's_order": {"agree": 5, "disagree": 1}}, "r²SCAN against r²SCAN+rVV10": {"on_each_member's_sign": {"agree": 4, "disagree": 0}, "on_each_pair's_order": {"agree": 6, "disagree": 0}, "mean_absolute_difference_as_percent_of_the_mean_size": 6.2, "mean_absolute_difference_in_changes_between_members_as_percent_of_their_mean_size": 20.3}, "PBEsol against r²SCAN+rVV10": {"on_each_member's_sign": {"agree": 4, "disagree": 0}, "on_each_pair's_order": {"agree": 5, "disagree": 0, "too_close_to_tell": 1}, "mean_difference": -2.12, "mean_absolute_difference_as_percent_of_the_mean_size": 1.8, "mean_absolute_difference_in_changes_between_members_as_percent_of_their_mean_size": 17.8}, "LDA against r²SCAN+rVV10": {"on_each_member's_sign": {"agree": 4, "disagree": 0}, "on_each_pair's_order": {"agree": 5, "disagree": 1}, "mean_difference": -1.65, "mean_absolute_difference_as_percent_of_the_mean_size": 2.9, "mean_absolute_difference_in_changes_between_members_as_percent_of_their_mean_size": 28.5}, "HSE06 against r²SCAN+rVV10": {"on_each_member's_sign": {"agree": 4, "disagree": 0}, "on_each_pair's_order": {"agree": 6, "disagree": 0}, "mean_difference": 17.8, "mean_absolute_difference_as_percent_of_the_mean_size": 14.2, "mean_absolute_difference_in_changes_between_members_as_percent_of_their_mean_size": 30.1}}}, {"quantity": "the barrier on the lowest free path found, in meV per formula unit", "methods_and_checks": ["DFT, from structures that the learned potential PET-MAD proposed. Each semilocal functional has its own relaxations, and any other method is a single point on those of r²SCAN+rVV10. A film is a bulk cell, strained from its own composition's stress-free polar phase. A barrier is its top over the starting state, so it leaves out the larger climb from any lower structure on the way. On a free path the rows of atoms needn't reverse in step, so its barrier depends on the cell's size. The main method is r²SCAN+rVV10. The other methods have only the saddle that is highest in the main one. Barriers have no measured values. The nearest checks against measurements follow, for r²SCAN+rVV10. The steepest slope of a uniform reversal's energy against its polarisation, on the route where it's least, against the coercive fields along c of (111) HfO2 films with Ce, Y or Zr: 7.7 times as large on 5 values (mark 50%). This missed our marks. Films switch by nuclei and moving walls."], "members": [{"member": "Sr", "note": "Not every route had a reversed state to search towards. Its own record lists a doubt. In PET-MAD the free path passes through a structure 34 meV per formula unit below both polar states. The barrier that is given counts from the start, and the climb out of that structure is larger.", "r²SCAN+rVV10": 11.6, "r²SCAN": 12.7, "PBEsol": 12.4, "LDA": 13.2, "HSE06": 14.9}, {"member": "Mg", "note": "Not every route had a reversed state to search towards.", "r²SCAN+rVV10": 27.9, "r²SCAN": 28.8, "PBEsol": 24.4, "LDA": 21.0, "HSE06": 24.5}, {"member": "Ca", "note": "Not every route had a reversed state to search towards. Its own record lists a doubt. In PET-MAD the free path passes through a structure 28 meV per formula unit below both polar states. The barrier that is given counts from the start, and the climb out of that structure is larger.", "r²SCAN+rVV10": 17.3, "r²SCAN": 18.2, "PBEsol": 17.4, "LDA": 19.2, "HSE06": 20.6}, {"member": "Ba", "note": "Not every route had a reversed state to search towards. Its own record lists a doubt. In PET-MAD the free path passes through a structure 38 meV per formula unit below both polar states. The barrier that is given counts from the start, and the climb out of that structure is larger.", "r²SCAN+rVV10": 10.8, "r²SCAN": 11.8, "PBEsol": 11.3, "LDA": 11.8, "HSE06": 13.9}], "agreement": {"margin": 2.0, "all methods": {"on_each_member's_sign": {"agree": 4, "disagree": 0}, "on_each_pair's_order": {"agree": 4, "disagree": 0, "too_close_to_tell": 2}}, "r²SCAN against r²SCAN+rVV10": {"on_each_member's_sign": {"agree": 4, "disagree": 0}, "on_each_pair's_order": {"agree": 5, "disagree": 0, "too_close_to_tell": 1}, "mean_difference": 0.975, "mean_absolute_difference_as_percent_of_the_mean_size": 5.8, "mean_absolute_difference_in_changes_between_members_as_percent_of_their_mean_size": 1.2}, "PBEsol against r²SCAN+rVV10": {"on_each_member's_sign": {"agree": 4, "disagree": 0}, "on_each_pair's_order": {"agree": 5, "disagree": 0, "too_close_to_tell": 1}, "mean_difference": -0.525, "mean_absolute_difference_as_percent_of_the_mean_size": 7.2, "mean_absolute_difference_in_changes_between_members_as_percent_of_their_mean_size": 23.3}, "LDA against r²SCAN+rVV10": {"on_each_member's_sign": {"agree": 4, "disagree": 0}, "on_each_pair's_order": {"agree": 4, "disagree": 0, "too_close_to_tell": 2}, "mean_difference": -0.6, "mean_absolute_difference_as_percent_of_the_mean_size": 16.9, "mean_absolute_difference_in_changes_between_members_as_percent_of_their_mean_size": 47.4}, "HSE06 against r²SCAN+rVV10": {"on_each_member's_sign": {"agree": 4, "disagree": 0}, "on_each_pair's_order": {"agree": 5, "disagree": 0, "too_close_to_tell": 1}, "mean_difference": 1.58, "mean_absolute_difference_as_percent_of_the_mean_size": 19.4, "mean_absolute_difference_in_changes_between_members_as_percent_of_their_mean_size": 35.6}}}, {"quantity": "the polarisation that reverses across the cation planes, in μC/cm²", "methods_and_checks": ["DFT, from structures that the learned potential PET-MAD proposed. Each semilocal functional has its own relaxations, and any other method is a single point on those of r²SCAN+rVV10. A film is a bulk cell, strained from its own composition's stress-free polar phase. The nearest checks against measurements follow, for r²SCAN+rVV10. The polarisation by the tetragonal route, against spontaneous ones inferred from Y-doped HfO2 films: 12% off on 3 values (mark 20%). This met our marks. That polarisation, against √3 times the remanent one of (111) HfO2 films with Ce, Y or Zr: 2.1 times as large on 5 values (mark 20%); the changes are 46% off; 2 of 2 go the right way. This missed our marks. A remanent value counts only the part of a film that is polar and switches."], "members": [{"member": "Sr", "r²SCAN+rVV10": 60.7, "r²SCAN": 61.8, "PBEsol": 61.5, "LDA": 62.3}, {"member": "Mg", "r²SCAN+rVV10": 69.9, "r²SCAN": 70.0, "PBEsol": 69.6, "LDA": 71.4}, {"member": "Ca", "r²SCAN+rVV10": 63.7, "r²SCAN": 64.1, "PBEsol": 63.6, "LDA": 65.1}, {"member": "Ba", "r²SCAN+rVV10": 57.7, "r²SCAN": 59.2, "PBEsol": 58.6, "LDA": 58.9}], "agreement": {"margin": 0.3, "all methods": {"on_each_member's_sign": {"agree": 4, "disagree": 0}, "on_each_pair's_order": {"agree": 6, "disagree": 0}}, "r²SCAN against r²SCAN+rVV10": {"on_each_member's_sign": {"agree": 4, "disagree": 0}, "on_each_pair's_order": {"agree": 6, "disagree": 0}, "mean_difference": 0.775, "mean_absolute_difference_as_percent_of_the_mean_size": 1.2, "mean_absolute_difference_in_changes_between_members_as_percent_of_their_mean_size": 12.4}, "PBEsol against r²SCAN+rVV10": {"on_each_member's_sign": {"agree": 4, "disagree": 0}, "on_each_pair's_order": {"agree": 6, "disagree": 0}, "mean_difference": 0.325, "mean_absolute_difference_as_percent_of_the_mean_size": 0.8, "mean_absolute_difference_in_changes_between_members_as_percent_of_their_mean_size": 11.4}, "LDA against r²SCAN+rVV10": {"on_each_member's_sign": {"agree": 4, "disagree": 0}, "on_each_pair's_order": {"agree": 6, "disagree": 0}, "mean_difference": 1.42, "mean_absolute_difference_as_percent_of_the_mean_size": 2.3, "mean_absolute_difference_in_changes_between_members_as_percent_of_their_mean_size": 3.3}}}]}